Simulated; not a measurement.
{"formula": "Y2ScRhGa3Si2", "space_group": "Amm2", "property": "orbital make-up of the electronic states", "method": {"name": "r²SCAN, with Löwdin's projections of the states", "program": "our DFT code", "known_error": "In our tests on 61 crystals, our DFT code and VASP agreed within 0.05 eV on a centre and 1 point on a share nine times in ten, but another choice of orbitals often changes a share by 10 to 60% of itself, and typically moves a centre by 0.1 eV, or by 0.3 for an early metal's d and 0.7 for a metal's p."}, "notes": ["Our DFT code projects the states on free atoms' orbitals, made orthogonal by Löwdin's method, and our own script averages over energy, so counts and shares are approximate.", "A shell's centre is the mean energy of the middle 80% of its filled states, over all its element's atoms, and its marks are the means around their 10% and 90% points. Its count includes its share of the bonds, so a formally empty shell has one too.", "Energies are from the Fermi level, and states are counted down to −12 eV, or −17 for Y 4d, Sc 3d, Ga 4s, Ga 4p and Si 3p. A shell may have gaps between its marks, so its centre is a mean and needn't be a level. Weight in a distant band can pull a mark far out, and the centre too.", "Densities of states are of both spins, and are converged to about 5%, except beside narrow peaks and in dips. Those at the Fermi level are averaged over about 0.1 eV, so beside a steep edge they take in its tail.", "The rest of the states lies in shells that aren't named, such as most elements' outer s, or in no orbital, as between the atoms. Most metals' empty p shells aren't projected on, so their neighbours' counts and shares take in part of that weight.", "The d shells of Y and Sc are wide enough to take in part of the neighbours' states, so their weight in the filled states and at the Fermi level can be too high."], "values": {"filled_shells": {"Y 4d": {"electrons_per_atom": 2.2, "centre_eV": -2.92, "lower_mark_eV": -7.7, "upper_mark_eV": -0.6}, "Sc 3d": {"electrons_per_atom": 1.8, "centre_eV": -2.27, "lower_mark_eV": -6.2, "upper_mark_eV": -0.4}, "Rh 4d": {"electrons_per_atom": 8.3, "centre_eV": -2.96, "lower_mark_eV": -4.5, "upper_mark_eV": -1.7}, "Ga 4s": {"electrons_per_atom": 1.0, "centre_eV": -7.3, "lower_mark_eV": -10.1, "upper_mark_eV": -2.9}, "Ga 4p": {"electrons_per_atom": 2.2, "centre_eV": -3.75, "lower_mark_eV": -8.4, "upper_mark_eV": -1.0}, "Si 3p": {"electrons_per_atom": 3.0, "centre_eV": -3.23, "lower_mark_eV": -6.8, "upper_mark_eV": -1.5}}, "states_at_the_fermi_level_per_eV_per_atom": 0.24, "mean_states_per_eV_per_atom_in_ranges_from_the_fermi_level": {"−1.5 to 0 eV": 0.37, "−0.3 to 0 eV": 0.23, "0 to 0.3 eV": 0.31, "0 to 1.5 eV": 0.56}, "shares_at_the_fermi_level_percent": {"Y 4d": 35, "Sc 3d": 23, "Ga 4p": 18, "Rh 4d": 9, "Si 3p": 7, "Ga 4s": 1, "the rest": 6}, "states_at_the_fermi_level_per_eV_per_atom_of_its_element": {"Y 4d": 0.38, "Sc 3d": 0.5, "Rh 4d": 0.21, "Ga 4s": 0.01, "Ga 4p": 0.13, "Si 3p": 0.074}}, "structure": {"cell": {"a": 4.151, "b": 11.634, "c": 6.823}, "sites": [["Y", "4d", 0, 0.207, 0], ["Sc", "2a", 0, 0, 0.3803], ["Rh", "2a", 0, 0, 0.7765], ["Ga", "2b", 0.5, 0, 0.0292], ["Ga", "4e", 0.5, 0.1191, 0.668], ["Si", "4e", 0.5, 0.1604, 0.2919]], "relaxed_in": "r²SCAN", "starting_structure": "a calculated one from the Open Quantum Materials Database"}, "ground_state": {"method": "r²SCAN", "program": "our DFT code", "energy_above_hull_meV_per_atom": 72, "magnetic_order": "none"}, "notes_on_the_results": {"notes": ["Within 1.5 eV of the Fermi level the density of states, per eV and atom and averaged over about 0.1 eV, is highest (1.03) at +1.35 eV. Within 1.5 eV of the Fermi level it is lowest (0.23) at −0.20 eV."]}, "run_times": {"this_property": ["Our DFT code, r²SCAN single point with density of states (9 atoms, 324 k-points, 1,936-point k-mesh for the density of states): 37 s on 16 vCPUs (AMD EPYC)."]}}